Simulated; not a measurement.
{"formula": "GaSb", "space_group": "P6_3mc", "property": "point defect", "of": {"defect": "Sb vacancy"}, "method": {"name": "r²SCAN+rVV10 supercell at one k-point, searched from several starting structures in PBEsol, corrected for its size, and set against HSE06's band edges", "program": "VASP 6.6.1, with our DFT code for the band edges and the permittivity, and pydefect 0.10.1 for the correction", "known_error": "Seven anion vacancies' levels were 0.6 eV from measured ones on average; formation energies were 0.5 eV off for Schottky and Frenkel pairs, nearly all in halides, and a like calculation of neutral oxygen vacancies was 0.8 eV off."}, "notes": ["The remaining notes are on the crystal's structure and ground state.", "The ground state's two gaps alone don't show whether spin–orbit coupling has inverted the bands.", "With spin–orbit coupling a gap in r²SCAN+rVV10 is usually too narrow, unless the bands are inverted, so it needn't be nearer the real one than the gap without."], "caution": "Some of these results are doubtful; see the notes after them.", "structure": {"cell": {"a": 4.301, "c": 7.094}, "sites": [["Ga", "2b", "1/3", "2/3", 0], ["Sb", "2b", "1/3", "2/3", 0.3737]], "relaxed_in": "r²SCAN+rVV10", "starting_structure": "a calculated one from the Materials Project"}, "values": {"host_band_gap_eV": 0.74, "stable_charges": [0, -1, -2, -3], "transition_levels": [{"charges": "0/-1", "above_valence_band_eV": 0.02, "below_conduction_band_eV": 0.72, "kind": "shallow acceptor"}, {"charges": "-1/-2", "above_valence_band_eV": 0.09, "below_conduction_band_eV": 0.65, "kind": "shallow acceptor"}, {"charges": "-2/-3", "above_valence_band_eV": 0.2, "below_conduction_band_eV": 0.54, "kind": "shallow acceptor"}], "formation_energy_with_fermi_level_at_valence_band_top_eV": {"+1": 2.71, "0": 2.61, "-1": 2.63, "-2": 2.72, "-3": 2.92}, "formation_energy_with_fermi_level_in_mid_gap_eV": 1.81, "growth_for_these_energies": {"favours_the_defect": "most", "chemical_potentials_from_elements_at_0_K_eV": {"Sb": -0.39}, "in_equilibrium_with": ["elemental Ga"]}, "opposite_growth": {"chemical_potentials_from_elements_at_0_K_eV": {"Sb": 0.0}, "in_equilibrium_with": ["elemental Sb"], "adds_to_formation_energy_eV": 0.39}}, "ground_state": {"method": "r²SCAN+rVV10", "program": "our DFT code", "energy_above_hull_meV_per_atom": 12, "magnetic_order": "none"}, "notes_on_the_results": {"notes": ["Charges from +3 to −3 were calculated, in a supercell of 48 atoms whose images lie 11.2 Å apart. There, at one mean-value k-point, away from Γ, VASP relaxed 22 defect structures with PBEsol, and then, with r²SCAN+rVV10, the best at each charge that the defect held. A relaxation stops, often at its first step in the second functional, once it is predicted to gain under 4 meV more in the first or 8 meV in the second, and that gain is counted. One that runs out of steps may have up to 50 meV left. The size correction (after Kumagai and Oba) uses a static permittivity of 14.8 to 15.3 by axis. Across a direct gap of only 0.45 eV that permittivity may be too large, and so the correction too small.", "Aligned by the mean electrostatic potential, HSE06's valence-band top lies 0.13 eV below r²SCAN+rVV10's, and its conduction-band bottom 0.20 eV above r²SCAN+rVV10's, whose gap is 0.41 eV with the supercell's settings. These values leave out spin–orbit coupling, which narrows the ground state's gap by 0.23 eV. Unless it is said below, a deep level stays put while those edges move, so its depth changes by that edge's shift.", "The level (0/−1) is shallow: no deeper state of its hole was found by a search that began in PBEsol, and a hydrogen-like model with a calculated band mass of 0.36 free-electron masses binds it by roughly 0.022 eV. The level (−1/−2) is shallow: no deeper state of its hole was found by a search that began in PBEsol, and a hydrogen-like model with a calculated band mass of 0.36 free-electron masses binds it by roughly 0.088 eV. The level (−2/−3) is shallow: no deeper state of its hole was found by a search that began in PBEsol, and a hydrogen-like model with a calculated band mass of 0.36 free-electron masses binds it by roughly 0.2 eV. No positive state was found to be stable in the gap (though +1 misses by only 0.10 eV).", "At a charge of −3, one Ga atom nearby moves 2.8 Å, into the empty site, and then has 3 Ga at 2.45 Å.", "At a charge of +1 it or the atoms near it can rearrange, but the best such structure that was found misses being stable by 0.10 eV where it comes nearest: its 4 nearest Ga (at first 2.64 Å away) move by up to 0.5 Å outwards and 0.7 Å inwards.", "With the Fermi level at the valence-band top, the formation energy is 4.11 eV at a charge of +3 and 3.55 eV at +2. By these runs those charges are never stable, and in a larger cell the defect may not keep them.", "The size correction reaches 1.6 eV, so the energy at a charge of −3 is less sure. At a charge of −3 it has in effect become Ga on Sb's site beside a vacancy of Ga. No barrier to that change was calculated, so a plain vacancy may persist, with other levels. Only the nearest neighbours are listed, so longer bonds may be left out.", "The remaining notes are on the crystal's structure and ground state.", "The crystal lies 12 meV per atom above another structure of this formula, one from the Materials Project in space group F-43m.", "In r²SCAN+rVV10, a gap as narrow as this crystal's is often half the real one, or less."]}, "run_times": {"this_property": ["Our DFT code, r²SCAN single point, 2 runs (4 atoms): 6 s (108 k-points) and 9 s (486 k-points) on 4 vCPUs.", "Our DFT code, r²SCAN single point with band energies, 2 runs (4 atoms, 245 k-points): 7 s (bands at 15 k-points) and 12 s (bands at 112 k-points) on 4 vCPUs (Intel Xeon).", "Our DFT code, HSE06 single point with band energies (4 atoms, 196 k-points, bands at 2 k-points): 27 s on 16 vCPUs (AMD EPYC).", "Our DFT code, r²SCAN single point with band energies (4 atoms, 196 k-points, bands at 4 k-points): 6 s on 4 vCPUs (AMD EPYC).", "Our DFT code, r²SCAN DFPT Γ-point phonons, permittivity and Born charges with their ground state (4 atoms, 486 k-points, 1,568-point k-mesh for the density and further k-points of its own for the field's response): 68 s on 16 vCPUs (AMD EPYC).", "pydefect, finite-size charge corrections, 24 runs: 2 to 4 s each on 4 vCPUs, summing to 61 s.", "Its runs, timed or not, include those on the perfect crystal, and any on an element, but not those behind its hull of competing phases."]}}